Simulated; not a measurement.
{"formula": "La2NiSb", "space_group": "Pnma", "property": "altermagnetism and spin splitting", "method": {"name": "r²SCAN+rVV10", "program": "dft", "known_error": "Its classing of a given order agreed with a second analysis for all 137 antiferromagnets in our tests, so it is as sure as the calculated order and structure."}, "notes": ["The values leave out spin–orbit coupling."], "caution": "The crystal's structure or ground state is in some doubt; see the notes after the results.", "values": {"is_altermagnet": false, "largest_spin_moment_within_a_sphere_μB": 0.06, "best_other_order_less_best_altermagnet_meV_per_magnetic_atom": -4.7}, "structure": {"cell": {"a": 8.237, "b": 4.566, "c": 11.732}, "sites": [["La", "4c", 0.0377, 0.25, 0.1996], ["La", "4c", 0.2813, 0.25, 0.9504], ["Ni", "4c", 0.4366, 0.25, 0.5197], ["Sb", "4c", 0.1719, 0.25, 0.6572]], "relaxed_in": "r²SCAN+rVV10", "starting_structure": "a calculated one from the Open Quantum Materials Database"}, "ground_state": {"method": "r²SCAN+rVV10", "program": "dft", "energy_above_hull_meV_per_atom": 0, "magnetic_order": "antiferromagnetic"}, "notes_on_the_results": {"notes": ["In the calculated order, spins are opposed in all of the La2–La2 pairs at 4.42 Å and in none at 4.57 Å. An element's sites are numbered as they come in the structure. The real crystal's pattern can be another.", "It isn't an altermagnet, since an inversion takes one spin's atoms to the other's, which makes the two spins' bands the same at every k-point. Of the orders that were searched, the best altermagnet lies 4.7 meV per magnetic atom higher. That compares the best order of each sort on the structure and k-points of the search's rougher runs, and so leaves out what each gains by relaxing.", "The remaining notes are on the crystal's structure and ground state.", "Only some starts reach its moments, and DFT often gives such a metal moments that the real one lacks, so this one's may not be real."]}}